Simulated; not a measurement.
{"formula": "NaDyP2S6", "space_group": "P-1", "property": "band gap", "method": {"name": "HSE06, without phonons or spin–orbit coupling", "program": "our DFT code", "known_error": "In our tests on six semiconductors with 4f electrons in the core, HSE06's gap was narrower than the measured one, mostly an edge of absorption, by 0.35 eV on average and by up to 0.6."}, "notes": ["Real 4f levels can lie within the gap, and absorb light below it.", "Coordinates of k are in the reciprocal axes of the conventional cell.", "The remaining notes are on the crystal's structure and ground state.", "Dy is calculated as trivalent, with its 4f electrons held in the core, so their moment and levels are left out. Its PAW file is pslibrary's, regenerated with an added f projector that was set by agreement with VASP."], "values": {"band_gap_eV": 3.57, "gap_type": "indirect", "valence_top_at": "zone-boundary point k = (0.5, 0.5, 0)", "conduction_bottom_at": "zone-boundary point k = (0.5, 0, 0.5)", "least_direct_gap_eV": 3.62, "least_direct_gap_at": "zone-boundary point k = (0.5, 0.5, 0)"}, "structure": {"cell": {"a": 6.93, "b": 7.15, "c": 9.156, "alpha": 87.07, "beta": 87.99, "gamma": 87.8}, "sites": [["Na", "2i", 0.0309, 0.1026, 0.2231], ["Dy", "2i", 0.4778, 0.6189, 0.2482], ["P", "2i", 0.1481, 0.5391, 0.5283], ["P", "2i", 0.4341, 0.8925, 0.9354], ["S", "2i", 0.1481, 0.5339, 0.7492], ["S", "2i", 0.1966, 0.7895, 0.4275], ["S", "2i", 0.2063, 0.8, 0.0599], ["S", "2i", 0.3332, 0.3367, 0.451], ["S", "2i", 0.3575, 0.3175, 0.0616], ["S", "2i", 0.3719, 0.0195, 0.7411]], "relaxed_in": "r²SCAN", "starting_structure": "a guess, made by putting other elements into another crystal's structure, and relaxing or resizing it with learned potentials"}, "ground_state": {"method": "r²SCAN", "program": "our DFT code", "energy_above_hull_meV_per_atom": 0, "band_gap_eV": 2.93, "magnetic_order_without_4f_moments": "none"}, "run_times": {"this_property": ["Our DFT code, HSE06 single point with band energies (20 atoms, 24 k-points, bands at 5 k-points): 3.2 min on 32 vCPUs (Intel Xeon)."]}}